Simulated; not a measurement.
{"material": "amorphous Hf₇₀Mg₂₂Si₈ oxynitride with 20% N", "family": "amorphous high-κ oxides", "design": {"base": "Hf", "second": "Si", "second_percent": 8, "third": "Mg", "third_percent": 22, "fourth": null, "fourth_percent": 0, "nitrogen": 20}, "nominal_atomic_percent": {"Hf": 26.74, "Mg": 8.4, "N": 12.36, "O": 49.44, "Si": 3.06}, "method": "One cell of this glass, which learned potentials quenched from the melt and DFT then relaxed. One cell's values scatter about the glass's. Springs kept the hot anions from pairing. So fast a quench leaves more disorder than a real glass has, and the composition may really crystallise or unmix. VASP then calculated the cells in r²SCAN+rVV10 at one k-point, without spin. A cell counts as relaxed if no force is over 0.15 eV/Å. A learned potential proposes how the ions follow a strain or a field, and directions in which it slides are pinned. That can leave one cell's modulus a fifth too high. The moduli are Voigt's averages, an upper bound. Neighbours are counted within 1.32 times the cation's usual distance to its three nearest anions, and their means are over the cations. The mean bond length averages each kind of bond's median. The formation energy is from the elements' crystals and molecules, whose runs had their own cutoff and k-meshes, with no correction. The electrons' responses are plain r²SCAN's. The spectrum is of independent electrons on a finer mesh, with the empty bands raised by HSE06's shift. Tauc's line is fitted where α is 30,000 to 200,000 per cm, and no gap is given where it ends well below the cells' lowest transitions. The index is at 633 nm, from ε∞ in a finite field, with that spectrum's dispersion.", "check_against_measurements": {"summary": "Against measurements on dense films and bulk glasses of oxides and oxynitrides, this method's mean error, and its root-mean-square error in a change, were: density 1% low and 5% (45 cases); Young's modulus 18% low and 21% (29 cases); index 1% high and 3% (34 cases); dielectric constant κ 3% low and 37% (76 cases); Tauc gap 13% low and 23% (31 cases, and 1 with no value). Over amorphous materials of all sorts, they were 1% high and 2% for 50 bond lengths, and 1% high and 13% for 53 coordination numbers. No formation energy or thermal conductivity was compared.", "properties": {"density": {"bar": "met", "least_change_taken_as_resolved": "12%"}, "Young's modulus": {"bar": "missed, with an error in a change of 21% (23% among films), against a bar of 11% and 64% for predicting no change", "least_change_taken_as_resolved": "26%"}, "refractive index": {"bar": "missed, with an error in a change of 4.1% among films, against a bar of 3.5% and 19% for predicting no change", "least_change_taken_as_resolved": "7%"}, "dielectric constant κ": {"bar": "missed, with an error in a change of 37% (45% among films), against a bar of 15% and 90% for predicting no change", "least_change_taken_as_resolved": "57%"}, "Tauc gap": {"bar": "missed, with an error in a change of 23%, against a bar of 9% and 39% for predicting no change", "least_change_taken_as_resolved": "26%"}, "mean bond length": {"bar": "missed, with an error in a change of 2.7% among films, against a bar of 2% and 22% for predicting no change", "least_change_taken_as_resolved": "4%"}, "mean coordination number": {"bar": "missed, with an error in a change of 13% (15% among films), against a bar of 10% and 69% for predicting no change", "least_change_taken_as_resolved": "17%"}}}, "atoms_in_the_cell": {"Hf": 26, "Mg": 9, "N": 12, "O": 49, "Si": 3}, "density_g_per_cm3": 8.033, "youngs_modulus_gpa": 138.699, "mean_coordination": 5.579, "mean_bond_length_angstrom": 2.075, "formation_energy_ev_per_atom": -3.087, "static_dielectric_constant": 17.366, "refractive_index": 2.121, "tauc_gap_ev": 4.045, "bulk_modulus_gpa": 124.116, "shear_modulus_gpa": 52.787, "electronic_dielectric_constant": 4.32, "hse06_gap_between_levels_at_gamma_ev": 4.067, "failures": [], "structure_from_the_learned_potential": {"cubic_cell_side_angstrom": 10.71, "positions_angstrom": {"Hf": [[0.393, 9.073, 1.349], [5.61, 2.325, 6.868], [7.057, 10.076, 8.181], [1.302, 5.093, 7.668], [10.034, 10.617, 9.419], [0.333, 3.528, 5.095], [9.394, 3.224, 8.383], [4.891, 7.768, 9.972], [1.906, 1.154, 7.282], [6.317, 7.223, 2.36], [8.533, 1.477, 4.402], [1.657, 2.805, 9.949], [1.603, 8.223, 8.496], [4.995, 2.175, 10.2], [2.318, 2.838, 2.344], [7.824, 4.154, 0.221], [8.432, 7.949, 10.562], [5.976, 10.139, 4.739], [9.065, 8.683, 3.653], [8.098, 4.492, 5.453], [6.806, 10.241, 1.336], [9.651, 1.952, 1.371], [9.123, 6.921, 7.135], [6.168, 2.279, 2.814], [3.795, 5.456, 4.517], [9.322, 5.801, 2.461]], "Mg": [[3.23, 10.419, 10.571], [3.607, 9.96, 2.831], [3.974, 5.165, 9.154], [4.451, 4.623, 1.47], [5.856, 7.507, 7.037], [10.257, 9.949, 6.29], [0.71, 6.816, 4.548], [3.011, 7.188, 1.985], [6.59, 4.942, 8.065]], "N": [[6.517, 1.303, 5.205], [4.577, 3.976, 5.67], [10.662, 7.318, 2.569], [7.986, 6.195, 0.927], [10.596, 8.656, 10.092], [3.687, 1.501, 6.275], [10.54, 1.984, 3.532], [3.372, 2.853, 0.593], [6.426, 8.32, 0.514], [8.797, 2.394, 10.187], [6.073, 3.273, 0.959], [7.922, 1.143, 2.338]], "O": [[8.853, 10.31, 4.859], [2.641, 3.91, 8.677], [0.177, 6.852, 8.006], [0.845, 10.093, 7.933], [7.32, 6.107, 6.456], [8.012, 10.148, 10.092], [2.623, 6.432, 8.385], [7.33, 3.463, 7.011], [0.013, 0.344, 0.662], [7.438, 3.449, 3.903], [4.249, 2.541, 3.459], [5.477, 8.922, 8.455], [3.123, 8.743, 9.679], [0.194, 4.229, 9.217], [2.241, 8.453, 6.514], [4.609, 8.202, 2.49], [4.443, 7.084, 5.687], [1.595, 5.333, 5.59], [0.288, 1.665, 8.819], [2.852, 1.158, 9.224], [0.773, 2.983, 1.074], [4.049, 6.188, 0.35], [3.992, 9.586, 4.809], [5.402, 0.267, 2.773], [2.212, 0.787, 3.008], [5.291, 3.57, 8.746], [1.061, 2.992, 6.88], [5.178, 0.266, 0.217], [0.955, 0.453, 5.495], [8.117, 7.919, 8.53], [0.165, 9.896, 3.332], [5.458, 6.353, 8.662], [2.384, 9.211, 1.414], [8.967, 10.621, 7.657], [8.224, 4.82, 9.076], [5.281, 5.606, 3.094], [6.033, 1.074, 8.395], [8.859, 9.085, 1.608], [2.795, 4.888, 2.705], [9.923, 7.959, 5.563], [6.735, 9.153, 6.281], [2.174, 3.023, 4.479], [9.145, 3.912, 1.719], [9.744, 4.936, 6.823], [9.856, 4.975, 4.287], [8.014, 6.808, 3.642], [2.555, 7.406, 4.077], [9.316, 2.679, 5.854], [7.004, 9.075, 3.264]], "Si": [[3.676, 2.659, 5.047], [0.811, 0.607, 3.852], [3.283, 8.209, 5.332]]}}, "structure_relaxed_by_dft": {"cubic_cell_side_angstrom": 10.682, "positions_angstrom": {"Hf": [[0.391, 9.049, 1.342], [5.61, 2.317, 6.857], [7.036, 10.044, 8.15], [1.326, 5.092, 7.659], [9.99, 10.615, 9.393], [0.344, 3.513, 5.096], [9.386, 3.214, 8.298], [4.862, 7.771, 9.94], [1.909, 1.146, 7.27], [6.291, 7.169, 2.348], [8.512, 1.47, 4.407], [1.638, 2.813, 9.93], [1.582, 8.21, 8.494], [4.945, 2.149, 10.149], [2.268, 2.849, 2.352], [7.783, 4.129, 0.17], [8.413, 7.927, 10.526], [5.967, 10.094, 4.722], [9.035, 8.644, 3.638], [8.09, 4.512, 5.411], [6.777, 10.2, 1.344], [9.611, 1.943, 1.35], [9.101, 6.901, 7.126], [6.152, 2.287, 2.794], [3.747, 5.422, 4.533], [9.3, 5.766, 2.425]], "Mg": [[3.188, 10.409, 10.583], [3.61, 9.929, 2.833], [3.989, 5.165, 9.151], [4.415, 4.59, 1.484], [5.839, 7.484, 7.018], [10.226, 9.925, 6.27], [0.701, 6.784, 4.52], [3.002, 7.143, 2.0], [6.583, 4.937, 8.021]], "N": [[6.518, 1.289, 5.209], [4.586, 3.965, 5.674], [10.625, 7.301, 2.564], [7.937, 6.173, 0.914], [10.561, 8.64, 10.054], [3.69, 1.487, 6.264], [10.535, 1.992, 3.514], [3.34, 2.851, 0.614], [6.413, 8.288, 0.505], [8.767, 2.363, 10.122], [6.041, 3.242, 0.943], [7.905, 1.121, 2.34]], "O": [[8.82, 10.268, 4.84], [2.664, 3.908, 8.669], [0.173, 6.819, 8.008], [0.833, 10.072, 7.915], [7.303, 6.102, 6.432], [7.983, 10.114, 10.06], [2.637, 6.437, 8.388], [7.328, 3.465, 6.97], [0.034, 0.357, 0.654], [7.436, 3.421, 3.891], [4.244, 2.564, 3.437], [5.44, 8.911, 8.414], [3.096, 8.754, 9.662], [0.203, 4.228, 9.179], [2.204, 8.437, 6.501], [4.6, 8.183, 2.476], [4.408, 7.047, 5.696], [1.614, 5.331, 5.578], [0.296, 1.67, 8.782], [2.861, 1.171, 9.216], [0.746, 3.015, 1.065], [4.061, 6.167, 0.358], [3.988, 9.548, 4.814], [5.395, 0.262, 2.793], [2.231, 0.787, 3.012], [5.31, 3.575, 8.744], [1.071, 2.995, 6.883], [5.144, 0.259, 0.235], [0.952, 0.469, 5.484], [8.091, 7.927, 8.493], [0.16, 9.871, 3.324], [5.469, 6.345, 8.649], [2.375, 9.191, 1.43], [8.934, 10.632, 7.619], [8.238, 4.832, 9.016], [5.237, 5.575, 3.092], [5.997, 1.062, 8.388], [8.838, 9.068, 1.597], [2.732, 4.903, 2.7], [9.897, 7.921, 5.551], [6.737, 9.103, 6.256], [2.195, 3.037, 4.488], [9.08, 3.884, 1.683], [9.738, 4.923, 6.769], [9.865, 4.94, 4.24], [7.996, 6.733, 3.635], [2.54, 7.397, 4.065], [9.305, 2.666, 5.855], [6.985, 9.002, 3.255]], "Si": [[3.693, 2.644, 5.035], [0.822, 0.605, 3.837], [3.26, 8.183, 5.332]]}}, "run_times": ["melt and quench on the learned potential PET-MAD-S 1.6 (with VASP's single points, to correct its pressure), 6 runs (97 to 99 atoms): 5,085 to 7,210 s each on 4 vCPUs (AMD EPYC).", "r²SCAN+rVV10 relaxation in VASP, 6 runs (97 to 99 atoms): 263 to 429 s each on 16 vCPUs (AMD EPYC, Intel Xeon).", "r²SCAN response to a field in VASP, 4 runs (97 to 99 atoms): 765 to 1,807 s each on 16 vCPUs (AMD EPYC, Intel Xeon).", "r²SCAN+rVV10 force constants in VASP, 4 runs (97 to 99 atoms): 437 to 798 s each on 16 vCPUs (AMD EPYC, Intel Xeon).", "r²SCAN+rVV10 elastic constants in VASP, 6 runs (97 to 99 atoms): 639 to 1,410 s each on 16 vCPUs (AMD EPYC, Intel Xeon).", "HSE06 levels in VASP, 4 runs (97 to 99 atoms): 178 to 318 s each on 16 vCPUs (AMD EPYC).", "r²SCAN optical spectrum in VASP, 4 runs (97 to 99 atoms): 413 to 1,080 s each on 16 vCPUs (AMD EPYC, Intel Xeon)."]}